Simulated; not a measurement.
{"conductor": "Ir (fcc)", "space_group": "Fm-3m (225)", "shape": "a free-standing (110) film", "atoms_in_the_bare_cut's_repeat": "Ir5", "nominal_thickness_nm_at_r²SCAN's_lattice": 0.68, "series": ["The (110) films of Ir (fcc)", "Conductors' bare films of about 0.7 nm in thickness"], "about": "The ballistic conductance counts the channels that are open along the current, with the atoms at rest. It's the most that this perfect periodic structure could pass, with ideal contacts, and isn't a resistivity: a real line conducts far less once it's longer than a mean free path, and roughness can scatter its surface's states most.", "method": "Plane-wave PAW DFT in VASP, in r²SCAN, PBEsol, RPBE and PBEsol+SOC, at 450 eV, with the datasets Ir, about 15 Å of vacuum and no dipole correction. The structure is r²SCAN's, and in PBEsol and RPBE it's scaled evenly to that method's own bulk volume, without being relaxed again. PBEsol+SOC adds spin–orbit coupling to PBEsol's converged potential, without further self-consistency. The self-consistent run, which gives the work function, has a Gaussian smearing of 0.06 eV, and k-points that span 60 Å or more. In its fixed potential we took the bands and their slopes at 1804 k-points in r²SCAN, on a mesh that is 3 times as fine near the Fermi level. Our own script then continued each level linearly across its cell of that mesh, found the chemical potential at 300 K, and averaged the number of open channels over the electrons' energies. The bulk's values are calculated likewise, along the same direction. The nominal thickness is that of a layer that holds the conductor's atoms at the bulk's mean volume for an atom. The excess energy is at 0 K, over as much of the bulk crystal as its atoms make. 1 fΩ m² is 10⁻¹⁵ Ω m², and one quantum is 77.5 µS.", "structure_found_by": "It's a flat cut through the crystal. It keeps r²SCAN's bulk lattice along its plane, in the shortest repeat. PBEsol relaxed all its atoms, both as cut and from a shaken start with no symmetry. The shaken one ended no lower, to within 4 meV, so r²SCAN then relaxed the other. Longer repeats and other packings weren't searched, so it needn't be the lowest form, and a real film might reconstruct or break up. r²SCAN's relaxation has 0.1 eV of smearing, and k-points that span 40 Å or more. With those it also tried a start with parallel moments and one with mixed signs. The cell is 0.027 eV lower with moments, so it was relaxed again with them, and the other methods start from those. Each method's final run also started from larger moments, whose state is taken, with no further relaxation, if it's over 3 meV lower. Another magnetic order may be lower still.", "tests": "Our sums gave free electrons' exact conductance within 1% in one, two and three dimensions, but they can miscount at a node or a small gap, usually upwards, unless the mesh there is very fine. Several metals' bulk conductances are within about 1% of those that a second code, our DFT code, gave by another method, and CoSi's and CuAl2's within 3%. A finer mesh moved most tested bulks' by at most about 1%. In seven films, of Cu, Ru, Mo, NiAl, MoP, CoSi and NbAs, a cutoff of 600 eV, 5 Å more vacuum, denser k-points or a finer mesh for the bands moved r²SCAN's conductance by at most 1.1%, its excess energy by 0.4% and its work function by 0.03 eV (0.7%). ", "lab_check": "The conductance hasn't been checked against measurements. The work functions missed our check, on 24 clean faces of ten elements, in films of 1.5 nm or more, against Derry, Kern and Worth's recommended values (as arXiv:1902.07811 quotes them). On average r²SCAN's were 0.28 eV (5.9%) off, PBEsol's 0.20 eV (4.2%) and RPBE's 0.41 eV (8.7%), mostly too low, where our mark was 5%. Their changes between faces were 38 to 43% off, against a mark of 35%, though about 89% had the right sign.", "doubts": ["Some of these results are doubtful; see the notes after them."], "results": {"r²SCAN": {"ballistic_conductance_along": {"[1-10]": {"in_quanta_of_2e2_over_h_per_nm_of_width": 12.9, "per_area_of_the_cross_section_per_fOhm_m2": 1.47, "the_bulk's_per_fOhm_m2": 2.01, "over_the_bulk's": 0.733, "quanta_with_the_chemical_potential_shifted_by_eV": {"-0.2": 13.1, "-0.1": 12.6, "+0.1": 14.6, "+0.2": 15.5}, "percent_in_the_up_spin": 52, "conductivity_over_the_bulk's_if_all_states_had_one_lifetime": 0.581}, "[001]": {"in_quanta_of_2e2_over_h_per_nm_of_width": 11.5, "per_area_of_the_cross_section_per_fOhm_m2": 1.31, "the_bulk's_per_fOhm_m2": 2.02, "over_the_bulk's": 0.646, "quanta_with_the_chemical_potential_shifted_by_eV": {"-0.2": 11.7, "-0.1": 11.5, "+0.1": 12.0, "+0.2": 13.2}, "percent_in_the_up_spin": 53, "conductivity_over_the_bulk's_if_all_states_had_one_lifetime": 0.441}}, "density_of_states_at_the_chemical_potential_per_eV_and_atom_of_the_conductor": 1.04, "the_bulk's_density_of_states": 0.876, "work_function_eV": 4.66, "excess_energy_eV_per_atom": 0.802, "excess_energy_per_nominal_surface_J_m2": 3.06, "moments_in_the_atoms'_spheres_muB": {"least": 0.02, "most": 0.34, "sum": 1.14}}, "PBEsol": {"lengths_scaled_by": 0.9951, "ballistic_conductance_along": {"[1-10]": {"in_quanta_of_2e2_over_h_per_nm_of_width": 15.1, "per_area_of_the_cross_section_per_fOhm_m2": 1.72, "the_bulk's_per_fOhm_m2": 2.04, "over_the_bulk's": 0.843, "quanta_with_the_chemical_potential_shifted_by_eV": {"-0.2": 12.5, "-0.1": 14.3, "+0.1": 14.1, "+0.2": 14.1}, "conductivity_over_the_bulk's_if_all_states_had_one_lifetime": 0.498}, "[001]": {"in_quanta_of_2e2_over_h_per_nm_of_width": 12.7, "per_area_of_the_cross_section_per_fOhm_m2": 1.45, "the_bulk's_per_fOhm_m2": 2.06, "over_the_bulk's": 0.706, "quanta_with_the_chemical_potential_shifted_by_eV": {"-0.2": 11.3, "-0.1": 12.2, "+0.1": 12.6, "+0.2": 11.9}, "conductivity_over_the_bulk's_if_all_states_had_one_lifetime": 0.323}}, "density_of_states_at_the_chemical_potential_per_eV_and_atom_of_the_conductor": 1.76, "the_bulk's_density_of_states": 0.895, "work_function_eV": 4.83, "excess_energy_eV_per_atom": 0.864, "excess_energy_per_nominal_surface_J_m2": 3.33, "moments_in_the_atoms'_spheres_muB": "none"}, "RPBE": {"lengths_scaled_by": 1.0091, "ballistic_conductance_along": {"[1-10]": {"in_quanta_of_2e2_over_h_per_nm_of_width": 14.4, "per_area_of_the_cross_section_per_fOhm_m2": 1.63, "the_bulk's_per_fOhm_m2": 1.99, "over_the_bulk's": 0.816, "quanta_with_the_chemical_potential_shifted_by_eV": {"-0.2": 12.4, "-0.1": 13.9, "+0.1": 13.8, "+0.2": 14.6}, "percent_in_the_up_spin": 50, "conductivity_over_the_bulk's_if_all_states_had_one_lifetime": 0.517}, "[001]": {"in_quanta_of_2e2_over_h_per_nm_of_width": 12.1, "per_area_of_the_cross_section_per_fOhm_m2": 1.36, "the_bulk's_per_fOhm_m2": 2.01, "over_the_bulk's": 0.677, "quanta_with_the_chemical_potential_shifted_by_eV": {"-0.2": 11.1, "-0.1": 11.6, "+0.1": 12.1, "+0.2": 12.3}, "percent_in_the_up_spin": 52, "conductivity_over_the_bulk's_if_all_states_had_one_lifetime": 0.327}}, "density_of_states_at_the_chemical_potential_per_eV_and_atom_of_the_conductor": 1.79, "the_bulk's_density_of_states": 0.967, "work_function_eV": 4.58, "excess_energy_eV_per_atom": 0.692, "excess_energy_per_nominal_surface_J_m2": 2.59, "moments_in_the_atoms'_spheres_muB": {"least": 0.02, "most": 0.12, "sum": 0.42}}, "PBEsol+SOC": {"lengths_scaled_by": 0.9951, "ballistic_conductance_along": {"[1-10]": {"in_quanta_of_2e2_over_h_per_nm_of_width": 11.6, "per_area_of_the_cross_section_per_fOhm_m2": 1.33, "the_bulk's_per_fOhm_m2": 1.94, "over_the_bulk's": 0.686, "quanta_with_the_chemical_potential_shifted_by_eV": {"-0.2": 11.1, "-0.1": 11.8, "+0.1": 12.4, "+0.2": 12.5}, "conductivity_over_the_bulk's_if_all_states_had_one_lifetime": 0.407}, "[001]": {"in_quanta_of_2e2_over_h_per_nm_of_width": 9.26, "per_area_of_the_cross_section_per_fOhm_m2": 1.06, "the_bulk's_per_fOhm_m2": 1.95, "over_the_bulk's": 0.543, "quanta_with_the_chemical_potential_shifted_by_eV": {"-0.2": 9.26, "-0.1": 9.18, "+0.1": 9.92, "+0.2": 9.36}, "conductivity_over_the_bulk's_if_all_states_had_one_lifetime": 0.25}}, "density_of_states_at_the_chemical_potential_per_eV_and_atom_of_the_conductor": 1.7, "the_bulk's_density_of_states": 0.91}}, "agreement_on_the_conductance_per_area": {"[1-10]": {"range_across_methods_as_percent_of_their_mean": 25, "it_is": "below the bulk's in every method"}, "[001]": {"range_across_methods_as_percent_of_their_mean": 31, "it_is": "below the bulk's in every method"}}, "inside_the_film": {"about": "In r²SCAN. The shares of the conductance along [1-10] weigh each state by its projections on the atoms' spheres, which favour d orbitals.", "layers": 5, "spacings_of_the_top_layers_in_the_bulk_and_here_A": [[1.362, 1.138], [1.362, 1.45], [1.362, 1.45]], "percent_of_the_conductance_by_layer_from_the_top": [["Ir", 22.4], ["Ir", 19.3], ["Ir", 16.4], ["Ir", 19.3], ["Ir", 22.5]]}, "structure_in_r²SCAN": {"repeat_A": [[2.724, 0.0, 0.0], [0.0, 3.8524, 0.0]], "currents'_directions": {"[1-10]": [1.0, 0.0, 0.0], "[001]": [0.0, 1.0, 0.0]}, "atoms_A": [["Ir", 0.0, 0.0, 7.612], ["Ir", 1.362, 1.926, 8.75], ["Ir", 0.0, 0.0, 10.2], ["Ir", 1.362, 1.926, 11.65], ["Ir", 0.0, 0.0, 12.788]], "their_moments_muB": [0.33, 0.22, 0.01, 0.22, 0.33]}, "notes_on_the_results": {"doubts": ["It has moments in r²SCAN, unlike the bulk in these runs. r²SCAN tends to overestimate a metal's moments, so they may be too large or spurious.", "The methods differ by over half on the largest moment, which is part of their spread."]}, "run_times": ["r²SCAN relaxation of a bulk crystal, in VASP, 2 runs (1 atoms): 13 to 29 s each on 16 vCPUs (AMD EPYC).", "r²SCAN bands of a bulk crystal, in VASP (1 atoms): 200 s on 16 vCPUs (AMD EPYC).", "PBEsol relaxation of a bulk crystal, in VASP, 2 runs (1 atoms): 6 to 26 s each on 16 vCPUs (AMD EPYC).", "PBEsol bands of a bulk crystal, in VASP (1 atoms): 95 s on 16 vCPUs (AMD EPYC).", "RPBE relaxation of a bulk crystal, in VASP, 2 runs (1 atoms): 7 to 15 s each on 16 vCPUs (AMD EPYC).", "RPBE bands of a bulk crystal, in VASP (1 atoms): 379 s on 16 vCPUs (AMD EPYC).", "PBEsol bands with spin–orbit coupling of a bulk crystal, in VASP (1 atoms): 740 s on 16 vCPUs (AMD EPYC).", "PBEsol relaxation of a film, in VASP, 2 runs (5 atoms): 86 to 122 s each on 16 vCPUs (AMD EPYC).", "r²SCAN relaxation of a film, in VASP, 2 runs (5 atoms): 259 to 336 s each on 16 vCPUs (AMD EPYC).", "r²SCAN single point of a film, in VASP, 3 runs (5 atoms): 376 to 556 s each on 16 vCPUs (AMD EPYC).", "r²SCAN bands of a film, in VASP (5 atoms): 5,635 s on 16 vCPUs (AMD EPYC).", "r²SCAN single point of a bulk crystal, in VASP (1 atoms): 80 s on 16 vCPUs (AMD EPYC).", "PBEsol bands of a film, in VASP (5 atoms): 2,188 s on 16 vCPUs (Intel Xeon).", "PBEsol single point of a film, in VASP (5 atoms): 173 s on 16 vCPUs (Intel Xeon).", "PBEsol single point of a bulk crystal, in VASP (1 atoms): 35 s on 16 vCPUs (Intel Xeon).", "RPBE bands of a film, in VASP (5 atoms): 2,094 s on 16 vCPUs (AMD EPYC).", "RPBE single point of a film, in VASP (5 atoms): 166 s on 16 vCPUs (AMD EPYC).", "RPBE single point of a bulk crystal, in VASP (1 atoms): 23 s on 16 vCPUs (Intel Xeon).", "PBEsol bands with spin–orbit coupling of a film, in VASP (5 atoms): 4,944 s on 16 vCPUs (AMD EPYC)."]}